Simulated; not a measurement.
{"formula": "BaGa3Cr9O19", "space_group": "P6_3mc", "property": "orbital make-up of the electronic states", "method": {"name": "r²SCAN+U (U = 1 eV on Cr), with Löwdin's projections of the states", "program": "our DFT code", "known_error": "In our tests on eleven compounds of Cr to Ni, VASP's U, which acts on other orbitals than our DFT code's, gave the d states 1 to 9 points more of the valence edge, in one made the lowest empty state another band's, and moved the d states' centre up by up to 0.4 eV and the anion's p down by up to 0.6 in the five where those were compared, while another choice of orbitals often changes a share by 10 to 60% of itself."}, "notes": ["Our DFT code projects the states on free atoms' orbitals, made orthogonal by Löwdin's method, and our own script averages over energy, so counts and shares are approximate.", "A shell's centre is the mean energy of the middle 80% of its filled states, over all its element's atoms, and its marks are the means around their 10% and 90% points. Its count includes its share of the bonds, so a formally empty shell has one too.", "What a shell has below the lowest energy that is counted, as in the 2s bands of N, O and F, is left out, so its count can be short.", "Energies are from the valence-band top, and states are counted down to −12 eV, or −17 for Ba 5p and Ga 4s. A shell may have gaps between its marks, so its centre is a mean and needn't be a level. Weight in a distant band can pull a mark far out, and the centre too.", "The U lowers the filled states of the shell that it acts on and raises the empty ones, so these figures depend on its size.", "The shares of the highest filled and the lowest empty state are means over any states that are degenerate with them. Those within 0.3 eV can differ, since a flatter band nearby can outweigh that state.", "The rest of the states lies in shells that aren't named, such as most elements' outer s, or in no orbital, as between the atoms. Most metals' empty p shells aren't projected on, so their neighbours' counts and shares take in part of that weight.", "The empty d shell of Ba is projected on for the shares, and not for the counts.", "The d shell of Ba is wide enough to take in part of the neighbours' states, so its weight in the filled states can be too high.", "These states are calculated without spin–orbit coupling, which would split Ba 5p.", "The remaining notes are on the crystal's structure and ground state.", "In our tests on oxides, the gap in r²SCAN with a U missed measured ones by 0.5 eV on average, and was about as often too wide as too narrow.", "r²SCAN+U can choose the wrong magnetic order, or give one to a crystal that really has none."], "caution": "The crystal's structure or ground state is in some doubt; see the notes after the results.", "values": {"filled_shells": {"Ba 5p": {"electrons_per_atom": 5.9, "centre_eV": -11.11, "lower_mark_eV": -11.3, "upper_mark_eV": -9.5}, "Ga 4s": {"electrons_per_atom": 0.5, "centre_eV": -7.49, "lower_mark_eV": -8.6, "upper_mark_eV": -3.8}, "Ga 4p": {"electrons_per_atom": 0.8, "centre_eV": -5.53, "lower_mark_eV": -7.2, "upper_mark_eV": -2.4}, "Cr 3d": {"electrons_per_atom": 4.1, "centre_eV": -2.74, "lower_mark_eV": -5.9, "upper_mark_eV": -0.6}, "O 2p": {"electrons_per_atom": 5.0, "centre_eV": -4.16, "lower_mark_eV": -6.5, "upper_mark_eV": -1.7}}, "shares_within_0.3_eV_of_the_valence_band_top_percent": {"Cr 3d": 53, "O 2p": 41, "Ga 4p": 1, "Ga 4s": 1, "Ba 5d": 1, "the rest": 4}, "shares_within_0.3_eV_of_the_conduction_band_bottom_percent": {"Cr 3d": 66, "O 2p": 12, "Ga 4s": 8, "Ga 4p": 2, "the rest": 12}, "shares_of_the_highest_filled_state_percent": {"Cr 3d": 52, "O 2p": 42, "Ba 5d": 1, "the rest": 4}, "shares_of_the_lowest_empty_state_percent": {"Cr 3d": 66, "O 2p": 10, "Ga 4s": 8, "Ga 4p": 3, "the rest": 13}}, "structure": {"cell": {"a": 5.815, "c": 22.897}, "sites": [["Ba", "2b", "1/3", "2/3", 0.0006], ["Ga", "2a", 0, 0, 0.0114], ["Ga", "2b", "1/3", "2/3", 0.2803], ["Ga", "2b", "1/3", "2/3", 0.7249], ["Cr", "2a", 0, 0, 0.2522], ["Cr", "2b", "1/3", "2/3", 0.444], ["Cr", "2b", "1/3", "2/3", 0.5609], ["Cr", "6c", 0.1675, 0.8325, 0.8588], ["Cr", "6c", 0.1687, 0.8313, 0.146], ["O", "2a", 0, 0, 0.101], ["O", "2a", 0, 0, 0.4014], ["O", "2b", "1/3", "2/3", 0.1976], ["O", "2b", "1/3", "2/3", 0.8068], ["O", "6c", 0.1569, 0.8431, 0.7], ["O", "6c", 0.1569, 0.8431, 0.304], ["O", "6c", 0.1816, 0.8184, 0.5033], ["O", "6c", 0.4957, 0.5043, 0.1035], ["O", "6c", 0.4968, 0.5032, 0.9012]], "relaxed_in": "r²SCAN+U (U = 1 eV on Cr)", "starting_structure": "a guess, made by putting other elements into another crystal's structure, and relaxing or resizing it with learned potentials"}, "ground_state": {"method": "r²SCAN+U", "program": "our DFT code", "energy_above_hull_meV_per_atom": 0, "magnetic_order": "antiferromagnetic"}, "notes_on_the_results": {"notes": ["The highest energy at which Ba 5p holds most of the states is −10.95 eV, and the next band begins 1.80 eV above that.", "The remaining notes are on the crystal's structure and ground state.", "In its magnetic order, a distortion strains the crystal by up to 0.2% and shifts atoms by up to 0.02 Å, which is averaged out in the structure that is given."]}, "run_times": {"this_property": ["Our DFT code, r²SCAN+U single point with density of states, 2 runs (128 atoms, 45 k-points, 180-point k-mesh for the density of states, spin-polarised): 2.5 to 2.8 h each on 32 vCPUs (Intel Xeon).", "Of these, the runs added for the analysis of the shells (methods run: r²SCAN+U) used 81 vCPU-hours.", "Of these, the runs added for the analysis of the band edges (methods run: r²SCAN+U) used 90 vCPU-hours.", "A calculation may also rest on runs that weren't added for it."]}}